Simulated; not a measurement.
{"formula": "Rb3AgTe2", "space_group": "R-3c", "property": "relaxed structure and formation energy", "method": {"name": "r²SCAN+rVV10", "program": "dft"}, "notes": ["A learned potential took the relaxation's first steps, and DFT finished it. No distortion of lower symmetry was looked for, except any that an order of spins or orbitals brings, so the crystal may be unstable against one.", "The values with spin–orbit coupling rest on a further run, with no atom moved. All the others leave it out.", "The hull is built from a list of measured and predicted phases of these elements, in the same method. Most of those were relaxed by a learned potential and then loosely by DFT, which in a few left the potential's cell as it was.", "In our tests the cohesive energies of 22 transition metals missed by 0.4 eV per atom on average, and a compound carries its elements' errors in proportion.", "The formation energy is relative to bcc Rb, fcc Ag and trigonal Te.", "r²SCAN+rVV10 puts Cu's and Ag's filled d levels too high, so such a compound's gap is typically 0.6 to 1.1 eV too narrow, and can close.", "With spin–orbit coupling a gap in r²SCAN+rVV10 is usually too narrow, so it needn't be nearer the real one than the gap without."], "values": {"formation_energy_eV_per_atom": -0.933, "energy_above_hull_meV_per_atom": 40, "cohesive_energy_eV_per_atom": 2.71, "band_gap_eV": 2.3, "gap_is_direct": false, "least_direct_gap_eV": 2.36, "density_g_per_cm3": 3.74, "volume_Å3_per_atom": 45.8, "magnetic_order": "none", "formation_energy_with_spin_orbit_eV_per_atom": -0.928, "band_gap_with_spin_orbit_eV": 2.13, "least_direct_gap_with_spin_orbit_eV": 2.18, "dimensions_of_bonding": 3, "is_polar": false, "nearest_neighbours_Å": {"Ag–Te": 2.62, "Rb–Te": 3.63}, "neighbours": {"Rb": "4 Te (2 at 3.63 and 2 at 3.67 Å) [RbTe₄, with angles of 80, 106, 110 and 127°]", "Ag": "2 Te at 2.62 Å (180° apart)", "Te": "1 Ag at 2.62 Å and 6 Rb (3 at 3.63 and 3 at 3.67 Å)"}, "shortest_distances_of_other_pairs_Å": {"Rb–Ag": 3.88}, "lowest_mixture_of_other_formulas": [{"formula": "Rb2Te", "space_group": "Pnma", "share_of_atoms": 0.5, "formation_energy_eV_per_atom": -1.198, "structure_is_from": "the Materials Project"}, {"formula": "RbAgTe", "space_group": "P6_3/mmc", "share_of_atoms": 0.5, "formation_energy_eV_per_atom": -0.747, "structure_is_from": "OQMD"}], "energy_above_that_mixture_meV_per_atom": 40}, "structure": {"cell": {"a": 9.766, "c": 19.964}, "sites": [["Rb", "18e", 0.2869, 0, 0.25], ["Ag", "6b", 0, 0, 0], ["Te", "12c", 0, 0, 0.1312]], "relaxed_in": "r²SCAN+rVV10", "before_relaxation": {"source": "a guess, made by putting other elements into a known structure and scaling its cell", "space_group": "R-3c", "cell": {"a": 10.079, "c": 19.764}, "sites": [["Rb", "18e", 0.2972, 0, 0.25], ["Ag", "6b", 0, 0, 0], ["Te", "12c", 0, 0, 0.1337]]}}, "notes_on_the_results": {"notes": ["Another structure of this formula, one from Alexandria in space group P2_1/c, lies 15 meV per atom above the crystal.", "No moments survive from a start with parallel spins.", "The band gap is indirect, from the zone-boundary point k = (0, 0.5, 1) to Γ. The least direct gap lies at Γ. Here k is in the reciprocal axes of the conventional cell."], "on_the_method": {"known_error": "On compounds with a large volume per atom in our tests, it missed measured formation enthalpies by 0.06 eV per atom and volumes by 1.7% on average. Its competing phases and elements may have used any of our builds. Put on one zero, their energies agreed within 0.13 meV per atom in nine of ten, but about one magnetic run in fifty ended in another state."}}, "run_times": {"relaxation_and_ground_state": ["The learned potential PET-MAD, first guess at the structure, which DFT may not use (12 atoms): 12 s on 4 vCPUs (AMD EPYC).", "r²SCAN+rVV10 single point, 2 runs (12 atoms): 7 s (16 k-points) and 13 s (3×3×3 k-mesh, spin-polarised) on 4 vCPUs (AMD EPYC).", "r²SCAN+rVV10 relaxation, 2 runs (12 atoms): 6 s (3×3×3 k-mesh, 6 steps) and 8 s (80 k-points, 2 steps) on 16 vCPUs (AMD EPYC).", "r²SCAN+rVV10 single point with band energies, 2 runs (12 atoms, 3×3×3 k-mesh): 7 s (bands at 35 k-points) and 7 s (bands at 19 k-points) on 16 vCPUs (AMD EPYC).", "r²SCAN+rVV10+SOC single point with band energies, 2 runs (12 atoms, 16 k-points): 10 s (bands at 10 k-points) and 11 s (with a search for the band edges over many further k-points) on 16 vCPUs (AMD EPYC).", "Together these used 15 vCPU-minutes."]}}